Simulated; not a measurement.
{"formula": "Ba3CuNb2O9", "space_group": "C2/m", "property": "dielectric response", "method": {"name": "r²SCAN finite displacements for the vibrations and the Born charges, by forces and Berry phases, and HSE06 perturbation theory for the electronic permittivity, at 0 K, in its magnetic order", "program": "dft", "known_error": "In our tests of this method on magnetic insulators in which HSE06 gave a value, most of them with a U, the electronic permittivity was typically 5% from the measured one (12 crystals, whose mean errors reached 10%), and the static one typically 7% (15, many measured at room temperature, whose mean errors reached 21%)."}, "notes": ["Perturbation theory here doesn't take r²SCAN with spin, so the electronic permittivity is HSE06's, on the same structure.", "The indices and the reflectance, at normal incidence, hold well below the gap and above the vibrations, and the polarisability is by Clausius and Mossotti's relation. A single permittivity is a mean over directions, and the single index and the reflectance follow from the mean electronic permittivity. The principal indices are listed lowest first, and the birefringence is their spread.", "Tensors have x along a and y in the plane of a and b, and a Born tensor is that of the atom at its site's listed position, with a row for each direction of the field. An element's sites are numbered in the structure's order.", "The listed frequencies are harmonic, at Γ and transverse, with each degenerate set given once. Stability away from Γ wasn't calculated.", "The remaining notes are on the crystal's structure and ground state.", "r²SCAN can choose the wrong magnetic order, or give one to a crystal that really has none."], "caution": "Some of these results are doubtful; see the notes after them.", "structure": {"cell": {"a": 9.893, "b": 5.857, "c": 7.112, "beta": 92.64}, "sites": [["Ba", "2a", 0, 0, 0], ["Ba", "4i", 0.3359, 0, 0.3359], ["Cu", "2c", 0, 0, 0.5], ["Nb", "4i", 0.3295, 0, 0.8225], ["O", "2b", 0, 0.5, 0], ["O", "4e", 0.25, 0.25, 0], ["O", "4i", 0.1594, 0, 0.6723], ["O", "8j", 0.0937, 0.2628, 0.3227]], "relaxed_in": "r²SCAN", "starting_structure": "a calculated one from the Alexandria database"}, "values": {"static_permittivity": 44.1, "electronic_permittivity": 4.61, "ionic_permittivity": 39.5, "refractive_index": 2.15, "principal_refractive_indices": [2.123, 2.142, 2.174], "birefringence": 0.052, "reflectance_below_the_gap": 0.133, "electronic_polarisability_Å3_per_formula_unit": 26.8, "static_permittivity_tensor": [[44.6, 0, -0.8], [0, 55.8, 0], [-0.8, 0, 31.7]], "electronic_permittivity_tensor": [[4.68, 0, 0.09], [0, 4.59, 0], [0.09, 0, 4.55]], "born_charges_e": [{"site": "Ba1", "mean": 2.76, "tensor": [[2.95, 0, 0.06], [0, 3.01, 0], [-0.04, 0, 2.32]]}, {"site": "Ba2", "mean": 2.79, "tensor": [[2.67, 0, -0.07], [0, 2.69, 0], [0.01, 0, 3.0]]}, {"site": "Cu", "mean": 2.71, "tensor": [[2.8, 0, 0.14], [0, 2.56, 0], [0.14, 0, 2.76]]}, {"site": "Nb", "mean": 7.16, "tensor": [[7.42, 0, 0.31], [0, 7.16, 0], [0.32, 0, 6.89]]}, {"site": "O1", "mean": -3.15, "tensor": [[-4.46, 0, -2.03], [0, -1.8, 0], [-1.89, 0, -3.19]]}, {"site": "O2", "mean": -3.13, "tensor": [[-2.54, 0.98, 0.82], [1.0, -3.74, -1.51], [0.77, -1.39, -3.1]]}, {"site": "O3", "mean": -2.65, "tensor": [[-3.59, 0, -1.21], [0, -1.77, 0], [-1.27, 0, -2.6]]}, {"site": "O4", "mean": -2.66, "tensor": [[-2.3, -0.65, 0.53], [-0.66, -3.11, 0.83], [0.53, 0.8, -2.57]]}], "infrared_active_frequencies_cm-1": [94, 105, 110, 120, 129, 135, 137, 140, 161, 175, 183, 200, 200, 253, 263, 268, 269, 298, 398, 402, 423, 475, 487, 538, 590, 598, 787], "permittivity_that_each_adds": [0.3, 0.26, 0.64, 7.03, 0.22, 3.92, 2.28, 6.06, 0.05, 1.56, 2.19, 7.37, 2.43, 0.03, 0.19, 0.26, 0.7, 2.3, 0.0, 0.0, 0.01, 0.16, 0.22, 0.65, 0.31, 0.31, 0.0], "other_optical_frequencies_cm-1": [95, 96, 107, 159, 170, 175, 264, 279, 292, 366, 373, 424, 466, 569, 777], "highest_polar_longitudinal_frequency_cm-1": 789}, "measured": ["Measured on Ba3CuNb2O9 (tetragonal): static permittivity 50 (ceramic, 298 K, approximate).", "Measured on Ba3CuNb2O9 (phase not stated): static permittivity 50 (ceramic, 298 K, small-signal, approximate)."], "ground_state": {"method": "r²SCAN", "program": "dft", "energy_above_hull_meV_per_atom": 0, "magnetic_order": "antiferromagnetic"}, "notes_on_the_results": {"notes": ["Of the 39.5 that the ions add to the mean permittivity, 7.37 comes from the vibration at 200 cm⁻¹ (kinetic energy 63% O and 31% Nb), 7.03 from that at 120 cm⁻¹ (43% O, 42% Cu and 14% Ba) and 6.06 from that at 140 cm⁻¹ (52% O and 38% Ba). The lowest vibration that adds 0.1 or more is at 94 cm⁻¹ (87% Ba), and adds 0.30. The polar vibrations' mean frequency, weighted by what each adds and taken over inverse squares, is 154 cm⁻¹.", "The lowest optical vibration's kinetic energy is 87% Ba, and the highest one's 99% O.", "Where the gap without exact exchange is narrow or closed, as it is here, HSE06's electronic permittivity can be far off.", "Whether it has a gap depends on its magnetic state, since it is a metal in at least one other that was tried.", "The structure's symmetry forbids piezoelectricity.", "For comparison, the crystal was relaxed again and calculated wholly in PBEsol, with a U of 7 eV on Cu. Its volume there is 1.8% smaller. Its gap on the k-mesh is then 1.84 eV. That gives a mean electronic permittivity of 5.57 and a static one of 43.8, with the lowest vibration at 91 cm⁻¹. That relaxation, and any run in PBEsol with phonons or Berry phases, count in this record's times, but not in its values.", "The remaining notes are on the crystal's structure and ground state.", "The crystal's relaxation began in space group P-3m1 with 15 atoms in the primitive cell, and didn't keep that symmetry.", "Without a U, the gap in r²SCAN of a compound with moments on an open d shell can be several times too narrow."]}, "run_times": {"this_property": ["r²SCAN finite-difference Γ-point phonons with their ground state (30 atoms, 72 k-points, spin-polarised): 19 min on 16 vCPUs (Intel Xeon).", "r²SCAN single point with Berry-phase polarisation, 28 runs (30 atoms, 7×7×7 k-mesh, spin-polarised): 38 s to 9.4 min each on 16 vCPUs, summing to 1.8 h.", "HSE06 single point (30 atoms, 24 k-points, spin-polarised): 86 s on 16 vCPUs (Intel Xeon).", "HSE06 DFPT permittivity and Born charges with their ground state (30 atoms, 24 k-points, further k-points of its own for the field's response, spin-polarised): 16 min on 32 vCPUs (AMD EPYC).", "PBEsol+U single point, 2 runs (30 atoms, 24 k-points, spin-polarised): 13 to 48 s each on 4 vCPUs (Intel Xeon).", "PBEsol+U single point (30 atoms, 108 k-points, spin-polarised): 19 s on 16 vCPUs (AMD EPYC).", "PBEsol+U search for the lowest filling of the orbitals (30 atoms, 9 k-points, spin-polarised, light settings): 52 s on 4 vCPUs (Intel Xeon).", "PBEsol+U relaxation (30 atoms, 24 k-points, spin-polarised, 7 steps): 12 s on 16 vCPUs (AMD EPYC).", "PBEsol+U single point with band energies, 3 runs (30 atoms, 108 k-points, spin-polarised): from 28 s (bands at 76 k-points) to 45 s (bands at 30 k-points) on 16 vCPUs, summing to 1.8 min.", "PBEsol+U DFPT Γ-point phonons, permittivity and Born charges with their ground state (30 atoms, 45 k-points, further k-points of its own for the field's response, spin-polarised): 3.3 min on 16 vCPUs (AMD EPYC).", "Together these used 45 vCPU-hours."]}}